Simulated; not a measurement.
{"formula": "Rb3IO4", "space_group": "Imm2", "property": "relaxed structure and formation energy", "method": {"name": "r²SCAN", "program": "dft", "known_error": "On oxides and halides in our tests, it missed measured formation enthalpies by 0.07 eV per atom and volumes by 1% on average. Its competing phases and elements may have used any of our builds. Put on one zero, their energies agreed within 0.13 meV per atom in nine of ten, but about one magnetic run in fifty ended in another state."}, "notes": ["A learned potential took the relaxation's first steps, and DFT finished it. No distortion of lower symmetry was looked for, except any that an order of spins or orbitals brings, so the crystal may be unstable against one.", "The values with spin–orbit coupling rest on a further run, with no atom moved. All the others leave it out.", "The hull is built from a list of measured and predicted phases of these elements, in the same method. Most of those were relaxed by a learned potential and then loosely by DFT, which in a few left the potential's cell as it was.", "A label such as Rb1 counts that element's sites, in the structure's order.", "The formation energy is relative to bcc Rb, solid I₂ and O₂ molecules.", "Our list of phases has no other structure of this formula, so none was compared.", "The gap in r²SCAN is typically 20 to 30% too narrow, by our tests."], "values": {"formation_energy_eV_per_atom": -1.212, "energy_above_hull_meV_per_atom": 77, "cohesive_energy_eV_per_atom": 3.07, "band_gap_eV": 2.71, "gap_is_direct": true, "least_direct_gap_eV": 2.71, "density_g_per_cm3": 4.26, "volume_Å3_per_atom": 21.78, "magnetic_order": "none", "formation_energy_with_spin_orbit_eV_per_atom": -1.204, "band_gap_with_spin_orbit_eV": 2.71, "least_direct_gap_with_spin_orbit_eV": 2.71, "dimensions_of_bonding": 3, "is_polar": true, "nearest_neighbours_Å": {"I–O": 1.84, "Rb–O": 2.62}, "neighbours": {"Rb1": "4 O (2 at 2.62 and 2 at 2.79 Å) [RbO₄, all to one side, with angles of 80, 87 and 171°]", "Rb2": "8 O at 2.89 to 3.38 Å, 1 Rb at 3.64 Å and 4 I (1 at 3.76, 1 at 3.85 and 2 at 3.90 Å) [3 more Rb at 3.85 to 3.95 Å]", "I": "4 O (2 at 1.84 and 2 at 1.94 Å) and 8 Rb (2 at 3.76, 2 at 3.85 and 4 at 3.90 Å)", "O1": "1 I at 1.84 Å and 5 Rb (1 at 2.62, 2 at 3.05 and 2 at 3.38 Å)", "O2": "1 I at 1.94 Å and 5 Rb at 2.79 to 3.16 Å"}, "lowest_mixture_of_other_formulas": [{"formula": "Rb3IO5", "space_group": "Cmcm", "share_of_atoms": 0.562, "formation_energy_eV_per_atom": -1.237, "structure_is_from": "the Materials Project"}, {"formula": "Rb5IO6", "space_group": "C2/m", "share_of_atoms": 0.375, "formation_energy_eV_per_atom": -1.295, "structure_is_by_analogy": true}, {"formula": "RbI", "space_group": "Fm-3m", "share_of_atoms": 0.062, "formation_energy_eV_per_atom": -1.728, "structure_is_from": "the Materials Project"}], "energy_above_that_mixture_meV_per_atom": 77}, "structure": {"cell": {"a": 6.269, "b": 9.445, "c": 5.885}, "sites": [["Rb", "2a", 0, 0, 0], ["Rb", "4d", 0, 0.2451, 0.478], ["I", "2b", 0, 0.5, 0.9684], ["O", "4c", 0.268, 0, 0.659], ["O", "4d", 0, 0.2942, 0.9629]], "relaxed_in": "r²SCAN", "before_relaxation": {"source": "a calculated one from the Alexandria database", "space_group": "Imm2", "cell": {"a": 6.43, "b": 9.594, "c": 6.027}, "sites": [["Rb", "2a", 0, 0, 0], ["Rb", "4d", 0, 0.244, 0.4908], ["I", "2b", 0, 0.5, 0.9834], ["O", "4c", 0.2718, 0, 0.6732], ["O", "4d", 0, 0.2948, 0.9707]]}}, "notes_on_the_results": {"notes": ["The relaxed crystal is itself among the listed phases, one from Alexandria.", "No moments survive from a start with parallel spins.", "The band gap is direct, at the zone-boundary point k = (0.5, 0.5, 0). Here k is in the reciprocal axes of the conventional cell."]}, "run_times": {"relaxation_and_ground_state": ["The learned potential PET-MAD, first guess at the structure, which DFT may not use (8 atoms): 9 s on 4 vCPUs (Intel Xeon).", "r²SCAN single point, 3 runs (8 atoms): from 8 s (48 k-points) to 16 s (48 k-points, spin-polarised) on 4 vCPUs (Intel Xeon), summing to 37 s.", "r²SCAN relaxation (8 atoms, 48 k-points, 7 steps): 16 s on 4 vCPUs (Intel Xeon).", "r²SCAN single point with band energies, 3 runs (8 atoms, 48 k-points): from 11 s (bands at 15 k-points) to 15 s (bands at 77 k-points) on 4 vCPUs (Intel Xeon), summing to 38 s.", "r²SCAN+SOC single point with band energies (8 atoms, 48 k-points, bands at 9 k-points): 25 s on 4 vCPUs (Intel Xeon).", "Together these used 8.3 vCPU-minutes."]}}